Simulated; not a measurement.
{"formula": "Ag4SbS5", "space_group": "I4/m", "property": "orbital make-up of the electronic states", "method": {"name": "r²SCAN, with Löwdin's projections of the states", "program": "our DFT code", "known_error": "In our tests on 61 crystals, our DFT code and VASP agreed within 0.05 eV on a centre and 1 point on a share nine times in ten, but another choice of orbitals often changes a share by 10 to 60% of itself, and typically moves a centre by 0.1 eV, or by 0.3 for an early metal's d and 0.7 for a metal's p."}, "notes": ["Our DFT code projects the states on free atoms' orbitals, made orthogonal by Löwdin's method, and our own script averages over energy, so counts and shares are approximate.", "A shell's centre is the mean energy of the middle 80% of its filled states, over all its element's atoms, and its marks are the means around their 10% and 90% points. Its count includes its share of the bonds, so a formally empty shell has one too.", "Energies are from the Fermi level, and states are counted down to −12 eV, or −17 for Sb 5s, Sb 5p and S 3p. A shell may have gaps between its marks, so its centre is a mean and needn't be a level. Weight in a distant band can pull a mark far out, and the centre too.", "Densities of states are of both spins, and are converged to about 5%, except beside narrow peaks and in dips. Those at the Fermi level are averaged over about 0.1 eV, so beside a steep edge they take in its tail.", "The rest of the states lies in shells that aren't named, such as most elements' outer s, or in no orbital, as between the atoms. Most metals' empty p shells aren't projected on, so their neighbours' counts and shares take in part of that weight.", "These states are calculated without spin–orbit coupling, which would split Sb 5p."], "structure": {"cell": {"a": 8.567, "c": 5.261}, "sites": [["Ag", "8h", 0.2047, 0.3961, 0], ["Sb", "2a", 0, 0, 0], ["S", "2b", 0, 0, 0.5], ["S", "8h", 0.0798, 0.7083, 0]], "relaxed_in": "r²SCAN", "starting_structure": "a calculated one from the Alexandria database"}, "values": {"filled_shells": {"Ag 4d": {"electrons_per_atom": 9.7, "centre_eV": -3.81, "lower_mark_eV": -5.1, "upper_mark_eV": -2.2}, "Sb 5s": {"electrons_per_atom": 1.7, "centre_eV": -9.63, "lower_mark_eV": -14.7, "upper_mark_eV": -2.5}, "Sb 5p": {"electrons_per_atom": 2.4, "centre_eV": null, "lower_mark_eV": null, "upper_mark_eV": -2.0}, "S 3p": {"electrons_per_atom": 4.7, "centre_eV": -3.36, "lower_mark_eV": -5.9, "upper_mark_eV": -0.7}}, "states_at_the_fermi_level_per_eV_per_atom": 0.46, "mean_states_per_eV_per_atom_in_ranges_from_the_fermi_level": {"−1.5 to 0 eV": 0.52, "−0.3 to 0 eV": 0.42, "0 to 0.3 eV": 0.45, "0 to 1.5 eV": 0.21}, "shares_at_the_fermi_level_percent": {"S 3p": 65, "Ag 4d": 20, "Sb 5s": 6, "Sb 5p": 2, "the rest": 6}, "states_at_the_fermi_level_per_eV_per_atom_of_its_element": {"Ag 4d": 0.23, "Sb 5s": 0.28, "Sb 5p": 0.11, "S 3p": 0.6}}, "ground_state": {"method": "r²SCAN", "program": "our DFT code", "energy_above_hull_meV_per_atom": 58, "magnetic_order": "none"}, "notes_on_the_results": {"notes": ["Part of Sb 5p lies far down, among the s bands, which pull its lower mark down to −13.4 eV, and can pull its centre too, which comes out at −6.34 eV, so neither is given as a value.", "Within 1.5 eV of the Fermi level the density of states, per eV and atom and averaged over about 0.1 eV, is highest (0.73) at −0.45 eV. Within 1.5 eV of the Fermi level it is lowest (0.027) at +1.15 eV."]}, "run_times": {"this_property": ["Our DFT code, r²SCAN single point with density of states (10 atoms, 8×8×8 k-mesh, 15×15×15 k-mesh for the density of states): 47 s on 16 vCPUs (Intel Xeon)."]}}